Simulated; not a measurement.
{"formula": "CsNaZrSe3", "space_group": "Cmcm", "property": "relaxed structure and formation energy", "method": {"name": "r²SCAN+rVV10", "program": "dft"}, "notes": ["A learned potential took the relaxation's first steps, and DFT finished it. No distortion of lower symmetry was looked for, except any that an order of spins or orbitals brings, so the crystal may be unstable against one.", "The hull is built from a list of measured and predicted phases of these elements, in the same method. Most of those were relaxed by a learned potential and then loosely by DFT, which in a few left the potential's cell as it was.", "In our tests the cohesive energies of 22 transition metals missed by 0.4 eV per atom on average, and a compound carries its elements' errors in proportion.", "A label such as Se1 counts that element's sites, in the structure's order.", "The formation energy is relative to bcc Cs, bcc Na, ω-Zr (lower in r²SCAN+rVV10 than its usual form) and trigonal Se.", "Our list of phases has no other structure of this formula, so none was compared.", "The gap in r²SCAN+rVV10 is typically 20 to 30% too narrow, by our tests."], "values": {"formation_energy_eV_per_atom": -1.552, "energy_above_hull_meV_per_atom": 40, "cohesive_energy_eV_per_atom": 4.22, "band_gap_eV": 1.75, "gap_is_direct": false, "least_direct_gap_eV": 1.82, "density_g_per_cm3": 4.17, "volume_Å3_per_atom": 32.15, "magnetic_order": "none", "dimensions_of_bonding": 3, "is_polar": false, "nearest_neighbours_Å": {"Zr–Se": 2.45, "Na–Se": 2.79, "Cs–Se": 3.69}, "neighbours": {"Cs": "12 Se (4 at 3.69 to 3.80 and 8 at 4.31 to 4.41 Å), 3 Na (1 at 4.28 and 2 at 4.38 Å) and 1 Zr at 4.32 Å [distorted CsSe₁₂ cuboctahedron]", "Na": "5 Se (1 at 2.79 and 4 at 2.88 Å) [NaSe₅ square pyramid]", "Zr": "5 Se (1 at 2.45 and 4 at 2.66 Å) [ZrSe₅ square pyramid]", "Se1": "1 Zr at 2.45 Å, 1 Na at 2.79 Å and 4 Cs (2 at 3.69 and 2 at 3.80 Å)", "Se2": "2 Zr at 2.66 Å, 2 Na at 2.88 Å and 4 Cs (2 at 4.31 and 2 at 4.41 Å)"}, "shortest_distances_of_other_pairs_Å": {"Zr–Zr": 3.95}, "lowest_mixture_of_other_formulas": [{"formula": "Cs2ZrSe3", "space_group": "Cmcm", "share_of_atoms": 0.5, "formation_energy_eV_per_atom": -1.641, "structure_is_from": "the Materials Project"}, {"formula": "Na2ZrSe3", "space_group": "C2/m", "share_of_atoms": 0.5, "formation_energy_eV_per_atom": -1.544, "structure_is_from": "the Materials Project"}], "energy_above_that_mixture_meV_per_atom": 40}, "structure": {"cell": {"a": 7.604, "b": 13.84, "c": 7.332}, "sites": [["Cs", "4c", 0, 0.2409, 0.25], ["Na", "4c", 0, 0.9319, 0.25], ["Zr", "4c", 0, 0.5533, 0.25], ["Se", "4c", 0, 0.7306, 0.25], ["Se", "8e", 0.2653, 0, 0]], "relaxed_in": "r²SCAN+rVV10", "before_relaxation": {"source": "a calculated one from the Alexandria database", "space_group": "Cmcm", "cell": {"a": 7.71, "b": 14.359, "c": 7.369}, "sites": [["Cs", "4c", 0, 0.242, 0.25], ["Na", "4c", 0, 0.9265, 0.25], ["Zr", "4c", 0, 0.5536, 0.25], ["Se", "4c", 0, 0.7265, 0.25], ["Se", "8e", 0.2667, 0, 0]]}}, "notes_on_the_results": {"notes": ["Through its 5 Se, Na shares edges with 2 Na and 2 Zr, and corners with 5 Zr. Through its 5 Se, Zr shares edges with 2 Na and 2 Zr, and corners with 5 Na. That count leaves out Cs.", "No moments survive from a start with parallel spins.", "The band gap is indirect, from a point near k = (0.25, 1, 0) to Γ. The least direct gap lies at the zone-boundary point k = (0, 1, 0). Here k is in the reciprocal axes of the conventional cell."], "on_the_method": {"known_error": "On compounds with a large volume per atom in our tests, it missed measured formation enthalpies by 0.06 eV per atom and volumes by 1.7% on average. Its competing phases and elements may have used any of our builds. Put on one zero, their energies agreed within 0.13 meV per atom in nine of ten, but about one magnetic run in fifty ended in another state."}}, "run_times": {"relaxation_and_ground_state": ["The learned potential PET-MAD, first guess at the structure, which DFT may not use (12 atoms): 11 s on 4 vCPUs (AMD EPYC).", "r²SCAN+rVV10 single point, 2 runs (12 atoms): 17 s (3×3×3 k-mesh, spin-polarised) and 37 s (5×5×5 k-mesh) on 4 vCPUs (Intel Xeon).", "r²SCAN+rVV10 relaxation (12 atoms, 3×3×3 k-mesh, 5 steps): 20 s on 4 vCPUs (Intel Xeon).", "r²SCAN+rVV10 single point with band energies (12 atoms, 36 k-points, bands at 33 k-points): 6 s on 16 vCPUs (Intel Xeon).", "r²SCAN+rVV10 single point with band energies (12 atoms, 36 k-points, bands at 15 k-points): 19 s on 4 vCPUs (Intel Xeon).", "Together these used 8.5 vCPU-minutes."]}}